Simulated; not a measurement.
{"formula": "Ba2NpAmO6", "space_group": "C2/m", "property": "magnetic ground state among collinear orders", "method": {"name": "r²SCAN+U (U = 1 eV on Np)", "program": "dft", "known_error": "Our tests don't give its error for the magnetic order of a compound of Np or Pu, and it can choose the wrong order, or give one to a crystal that really has none."}, "notes": ["The moments are spins alone, and a site's is that within a sphere whose radius is about 0.4 of its atom's shortest bond.", "A label such as O2 counts that element's sites, in the structure's order.", "The values with spin–orbit coupling rest on a further run, with no atom moved and the spins started along c. All the others leave it out. A small change in an actinide's spin doesn't show that the coupling matters little.", "Nearly all the compounds of Am from which the hull is built are copies of like elements' compounds, so a missing competing phase is likelier than usual.", "A partly filled 5f shell has several states in r²SCAN, and a calculation can end in one that is up to 0.1 eV per atom above the lowest, with another gap and another ranking of the magnetic orders. An order of the 5f electrons can distort a crystal far more here than it really does: in our tests it strained a cubic one by 3.5%. In our tests against measurement, r²SCAN bound trivalent americium too weakly, by about 0.8 eV for each Am atom, and tetravalent by 0.4. So it can make americium divalent where it really isn't.", "The moments on neptunium and americium are the spins alone, without the orbital moment, which opposes the spin and is usually as large or larger. The real moments on neptunium and americium, and their order, may be quite different, or they may vanish.", "r²SCAN puts the filled 5f levels of americium too high and the empty ones too low, so the real gap may be much wider than r²SCAN's, as it was by 1.5 to 2 eV in our tests of three dioxides."], "caution": "Some of these results are doubtful; see the notes after them.", "structure": {"cell": {"a": 10.703, "b": 6.183, "c": 6.277, "beta": 125.22}, "sites": [["Ba", "4i", 0.2508, 0, 0.7575], ["Np", "2a", 0, 0, 0], ["Am", "2d", 0, 0.5, 0.5], ["O", "4i", 0.249, 0, 0.3306], ["O", "8j", 0.0458, 0.2387, 0.8091]], "relaxed_in": "r²SCAN+U (U = 1 eV on Np)", "starting_structure": "a guess, made by putting other elements into another crystal's structure, with its cell estimated from like compounds, by learned potentials and a fit to DFT's volumes"}, "values": {"magnetic_order": "ferromagnetic", "kind_of_order_is_decided_in_this_method": false, "net_moment_μB_per_formula_unit": 8.0, "magnetisation_T": 0.55, "site_moments_μB": {"Np": 1.99, "Am": 5.21, "O2": -0.07, "O1": -0.05}, "with_spin_orbit": {"sizes_of_spin_moments_μB": {"Np": 1.87, "Am": 5.0}, "net_spin_moment_μB_per_formula_unit": 7.71}, "without_it_on_the_same_k_points": {"sizes_of_spin_moments_μB": {"Np": 1.99, "Am": 5.21}, "net_spin_moment_μB_per_formula_unit": 8.0}, "list_of_orders_from_another_structure_or_filling": [{"order": "parallel spins", "energy_meV_per_magnetic_atom": 0}, {"order": "spins opposed in 1/6 of the Am–Np pairs at 4.42 Å and 1/3 of the Np–Np pairs at 6.25 Å", "energy_meV_per_magnetic_atom": 4.6}, {"order": "spins opposed in 1/3 of the Am–Np pairs at 4.42 Å and 2/3 of the Np–Np pairs at 6.25 Å", "energy_meV_per_magnetic_atom": 6.4}]}, "ground_state": {"method": "r²SCAN+U", "program": "dft", "energy_above_hull_meV_per_atom": 8}, "notes_on_the_results": {"notes": ["By their coarse meshes of k-points, the list's energies can be several meV off.", "The runs in the list of orders had another structure, spin state or filling of the orbitals than the ground state, so their energies don't measure the coupling of its spins.", "The crystal's relaxation began in space group Fm-3m with 10 atoms in the primitive cell, and didn't keep that symmetry.", "The magnetic order is undecided, since the lowest states are too close to rank with confidence. One of them has opposed spins and no net moment, and the values are for another. The pairs that O bridges at over 140° are Am–O–Np at 4.37 Å (154°) and 4.41 Å (159°).", "This is the lowest state found from seven collinear starts. The list's distances and energies, per Np or Am atom, are from rougher runs with fewer k-points, on the structure to which parallel spins first relaxed. With the two compared states relaxed and with the full k-points, the best other state (spins opposed in 1/3 of the Am–Np pairs at 4.42 Å and 2/3 of Np–Np at 6.25 Å) lies 0.2 meV per Np or Am atom higher. The gap depends on the order: in r²SCAN+U and on the same k-points, another state, with opposed spins and no net moment, has a gap that is 0.15 eV wider. The list leaves out further states, from +25 up.", "Parallel spins gain 223 meV per Np or Am atom by a distortion that changes the crystal's symmetry, to which an opposed order led, and the comparison allows for that. Much of that gain may come from another filling of the f orbitals, and not from the atoms' moves.", "The electrons with a U may settle in several states, and this is the lowest that a search found in this cell. The orbitals with a U have less symmetry than the starting structure, and the atoms were free to follow. An order of f orbitals can distort a crystal far more here than it really does."]}}